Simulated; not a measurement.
{"formula": "Cu3(AsO4)2", "space_group": "P-1", "property": "magnetic ground state among collinear orders", "method": {"name": "r²SCAN", "program": "dft", "known_error": "On insulators without a U in our tests, it told rightly whether a magnet has a net moment or is an antiferromagnet in 124 of 135, missed measured ordered moments by 0.4 μB on average, and gave an order to 9 of 22 that really have none."}, "notes": ["The moments are spins alone, and a site's is that within a sphere whose radius is about 0.4 of its atom's shortest bond.", "A label such as Cu1 counts that element's sites, in the structure's order."], "caution": "Some of these results are doubtful; see the notes after them.", "structure": {"cell": {"a": 5.039, "b": 5.499, "c": 6.345, "alpha": 71.34, "beta": 86.72, "gamma": 68.28}, "sites": [["Cu", "1a", 0, 0, 0], ["Cu", "2i", 0.2623, 0.1998, 0.3286], ["As", "2i", 0.3616, 0.346, 0.7824], ["O", "2i", 0.1424, 0.6636, 0.6394], ["O", "2i", 0.2159, 0.2126, 0.0234], ["O", "2i", 0.315, 0.6551, 0.1609], ["O", "2i", 0.3791, 0.1234, 0.6376]], "relaxed_in": "r²SCAN", "starting_structure": "a calculated one from the Materials Project"}, "values": {"magnetic_order": "antiferromagnetic", "kind_of_order_is_decided_in_this_method": true, "net_moment_μB_per_formula_unit": 0.0, "site_moments_μB": {"Cu1": [0.67, -0.67], "Cu2": [0.69, -0.69], "O1": [0.06, -0.06], "O3": [0.06, -0.06]}, "list_of_orders": [{"order": "the ground state's order (spins opposed in all of the Cu2–Cu2 pairs at 2.97 Å, all of the Cu1–Cu2 pairs at 3.18 Å, none at 3.95 Å and none of the Cu2–Cu2 pairs at 4.12 Å)", "energy_meV_per_magnetic_atom": -19.7}, {"order": "spins opposed in all of the Cu2–Cu2 pairs at 2.97 Å, all of the Cu1–Cu2 pairs at 3.18 Å, all at 3.95 Å and all of the Cu2–Cu2 pairs at 4.12 Å", "energy_meV_per_magnetic_atom": -19.2}, {"order": "spins opposed in all of the Cu2–Cu2 pairs at 2.97 Å, all of the Cu1–Cu2 pairs at 3.18 Å, none at 3.95 Å and all of the Cu2–Cu2 pairs at 4.12 Å", "energy_meV_per_magnetic_atom": -15.8}, {"order": "parallel spins", "energy_meV_per_magnetic_atom": 0}]}, "ground_state": {"method": "r²SCAN", "program": "dft", "energy_above_hull_meV_per_atom": 0}, "notes_on_the_results": {"notes": ["By their coarse meshes of k-points, the list's energies can be several meV off.", "Spins are opposed in all of the Cu2–Cu2 pairs at 2.99 Å and in all of the Cu1–Cu2 pairs at 3.19 Å.", "This is the lowest state found from 18 collinear starts. The list's distances and energies, per Cu, are from rougher runs with fewer k-points, on the structure relaxed from parallel spins. With the two compared states relaxed and with the full k-points, this state lies 21 meV per Cu below parallel spins. The list leaves out further states, from −14.3 up.", "Without a U, the gap in r²SCAN of a compound with moments on an open d shell can be several times too narrow."]}}